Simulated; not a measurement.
{"formula": "Ba2Sr2Bi2Se", "space_group": "I4/mmm", "property": "lattice thermal conductivity", "of": {"temperature_K": 300}, "method": {"name": "harmonic phonons by finite displacements in r²SCAN+rVV10", "program": "Our DFT code for the forces and phonopy 4.13 for the interpolation, with our own scripts for the force constants and sums", "known_error": "In our tests of r²SCAN, 11 of 136 crystals with a measured structure had an imaginary mode, and in 7 crystals whose lowest mode was at 20i to 73i cm⁻¹, VASP's lay within 9 cm⁻¹ of it."}, "notes": ["Wavevectors q are in the reciprocal axes of the conventional cell.", "The vibrations are calculated without spin–orbit coupling, which can shift them with such heavy atoms.", "The remaining notes are on the crystal's structure and ground state.", "The ground state's two gaps alone don't show whether spin–orbit coupling has inverted the bands.", "Without spin–orbit coupling, the gap in r²SCAN+rVV10 of a compound of Pb, Bi or Po can be far wider than the real one, as it is in PbTe and Bi₂Te₃.", "With spin–orbit coupling a gap in r²SCAN+rVV10 is usually too narrow, unless the bands are inverted, so it needn't be nearer the real one than the gap without."], "values": {"conductivity_W_per_m_K": null}, "structure": {"cell": {"a": 5.645, "c": 18.354}, "sites": [["Ba", "4e", 0, 0, 0.178], ["Sr", "4c", 0, 0.5, 0], ["Bi", "4e", 0, 0, 0.3706], ["Se", "2a", 0, 0, 0]], "relaxed_in": "r²SCAN+rVV10", "starting_structure": "a calculated one from the Alexandria database"}, "ground_state": {"method": "r²SCAN+rVV10", "program": "our DFT code", "energy_above_hull_meV_per_atom": 89, "magnetic_order": "none"}, "notes_on_the_results": {"notes": ["No conductivity was calculated, since the Boltzmann equation needs every phonon to be real.", "There are imaginary modes at 1 of the 4 wavevectors that were calculated. The lowest calculated mode is 44i cm⁻¹ at q = (1/2, 1/2, 0). It has 100% of its kinetic energy on Sr, and moves the atoms mostly perpendicular to c. Sr moves furthest. So the crystal would distort at 0 K, unless zero-point motion prevents it. Heat can make such a structure stable, which harmonic phonons can't show."]}, "run_times": {"this_property": ["Our DFT code, r²SCAN+rVV10 single point (7 atoms, 256 k-points): 25 s on 4 vCPUs (Intel Xeon).", "Our DFT code, r²SCAN+rVV10 single point, 24 runs: from 25 s (7 atoms, 256 k-points) to 77 s (14 atoms, 128 k-points) on 16 vCPUs, summing to 19 min.", "Our DFT code, r²SCAN DFPT permittivity and Born charges with their ground state (7 atoms, 72 k-points, further k-points of its own for the field's response): 41 s on 16 vCPUs (Intel Xeon).", "phonopy, phonon spectrum and thermal properties from given force constants (7 atoms): 2 s on 4 vCPUs (Intel Xeon).", "phonopy, phonon density of states from given force constants (7 atoms): 1 s on 4 vCPUs (Intel Xeon).", "Together these used 5.3 vCPU-hours."]}}